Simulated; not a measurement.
{"formula": "Co2MoSi", "space_group": "P4/mmm", "property": "relaxed structure and formation energy", "method": {"name": "r²SCAN", "program": "dft", "known_error": "On magnetic metals in our tests, it missed measured formation enthalpies by 0.08 eV per atom and volumes by 2% on average. Its competing phases and elements may have used any of our builds. Put on one zero, their energies agreed within 0.13 meV per atom in nine of ten, but about one magnetic run in fifty ended in another state."}, "notes": ["A learned potential took the relaxation's first steps, and DFT finished it. No distortion of lower symmetry was looked for, except any that an order of spins or orbitals brings, so the crystal may be unstable against one.", "The hull is built from a list of measured and predicted phases of these elements, in the same method. Most of those were relaxed by a learned potential and then loosely by DFT, which in a few left the potential's cell as it was.", "In our tests the cohesive energies of 22 transition metals missed by 0.4 eV per atom on average, and a compound carries its elements' errors in proportion.", "The states at the Fermi level are averaged over about 0.1 eV.", "Our list of phases has no other structure of this formula, so none was compared.", "r²SCAN puts the magnetic metals Cr, Fe and Co too low in energy beside many of their compounds, so one that has been made can seem unstable, most of all where that element is among its competing phases. In our tests, the formation energies of CoSb, Co₂P, Zr₂Co, HfCo₂, FeGe, FeSi and Cr₃Si lay about 0.1 to 0.2 eV per atom above measured ones, but those of Pt's alloys with Cr or Fe (CrPt₃, FePt, FePt₃ and Fe₃Pt) lay about as far below.", "r²SCAN can give a metal moments that are too large, or that the real one lacks, and can choose the wrong order."], "caution": "Some of these results are doubtful; see the notes after them.", "structure": {"cell": {"a": 2.675, "c": 6.435}, "sites": [["Co", "2g", 0, 0, 0.2906], ["Mo", "1c", 0.5, 0.5, 0], ["Si", "1d", 0.5, 0.5, 0.5]], "relaxed_in": "r²SCAN", "before_relaxation": {"source": "a calculated one from the Alexandria database", "space_group": "P4/mmm", "cell": {"a": 2.673, "c": 6.598}, "sites": [["Co", "2g", 0, 0, 0.2923], ["Mo", "1c", 0.5, 0.5, 0], ["Si", "1d", 0.5, 0.5, 0.5]]}}, "values": {"formation_energy_eV_per_atom": -0.211, "energy_above_hull_meV_per_atom": 108, "cohesive_energy_eV_per_atom": 5.15, "band_gap_eV": 0.0, "states_at_fermi_level_per_eV_per_atom": 0.54, "unenhanced_sommerfeld_coefficient_mJ_per_K2_per_mol_of_atoms": 1.27, "density_g_per_cm3": 8.72, "volume_Å3_per_atom": 11.51, "magnetic_order": "ferromagnetic", "kind_of_order_is_decided_in_this_method": false, "net_moment_μB_per_formula_unit": 1.14, "dimensions_of_bonding": 3, "is_polar": false, "nearest_neighbours_Å": {"Co–Si": 2.32, "Co–Mo": 2.66}, "neighbours": {"Co": "4 Si at 2.32 Å, 4 Mo at 2.66 Å and 5 Co (4 at 2.68 and 1 at 2.69 Å)", "Mo": "8 Co at 2.66 Å and 4 Mo at 2.68 Å [cuboctahedron]", "Si": "8 Co at 2.32 Å and 4 Si at 2.68 Å [distorted cuboctahedron]"}, "shortest_distances_of_other_pairs_Å": {"Mo–Si": 3.22}, "lowest_mixture_of_other_formulas": [{"formula": "MoCoSi", "space_group": "Cmcm", "share_of_atoms": 0.75, "formation_energy_eV_per_atom": -0.425, "structure_is_from": "our own calculations"}, {"formula": "Co", "share_of_atoms": 0.25}], "energy_above_that_mixture_meV_per_atom": 108}, "notes_on_the_results": {"notes": ["The formation energy is relative to ferromagnetic fcc Co (lower in r²SCAN than its usual form), bcc Mo and diamond Si.", "The magnetic order is undecided, since the lowest states are too close to rank with confidence."]}, "run_times": {"relaxation_and_ground_state": ["The learned potential PET-OMat, first guess at the structure, which DFT may not use (4 atoms): 9 s on 4 vCPUs (AMD EPYC).", "r²SCAN single point, 13 runs: from 5 s (4 atoms, 968 k-points, light settings) to 20 s (8 atoms, 486 k-points, spin-polarised, light settings) on 4 vCPUs (AMD EPYC), summing to 2.5 min.", "r²SCAN single point, 4 runs (spin-polarised): from 14 s to 24 s (both of those: 8 atoms, 2,400 k-points) on 16 vCPUs (AMD EPYC), summing to 78 s.", "r²SCAN relaxation (4 atoms, 784 k-points, spin-polarised, 7 steps): 15 s on 4 vCPUs (AMD EPYC).", "r²SCAN relaxation, 6 runs (spin-polarised): from 12 s (8 atoms, 400 k-points, 6 steps) to 40 s (8 atoms, 2,400 k-points, 4 steps) on 16 vCPUs (AMD EPYC), summing to 1.9 min.", "r²SCAN single point, 3 runs (8 atoms, spin-polarised, light settings): from 48 s (486 k-points) to 2.5 min (512 k-points) on 4 vCPUs (AMD EPYC), summing to 4.3 min.", "r²SCAN single point with band energies (4 atoms, 4,800 k-points, bands at 378 k-points, spin-polarised): 13 s on 16 vCPUs (AMD EPYC).", "Together these used 83 vCPU-minutes."]}}